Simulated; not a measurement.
{"formula": "K3HgNi2F9", "space_group": "P-3m1", "property": "electric field gradients and quadrupole couplings", "method": {"name": "r²SCAN+U (U = 2.4 eV on Ni)", "program": "our DFT code", "known_error": "These runs use our DFT code's usual PAW data, as the ground state did."}, "notes": ["The gradients are for atoms at rest. Vzz is the tensor's principal value of largest size. A coupling is the size of eQVzz/h, for the isotope's tabulated quadrupole moment Q (Stone, IAEA, INDC(NDS)-0833, 2021). A site's number counts its element's sites in the structure's order.", "Spin–orbit coupling is left out, which can move the gradients at and beside Hg. In our tests it moved some heavy elements' by next to nothing, and Bi's in Bi₂Se₃ by over half.", "We haven't compared a gradient at Hg with measurement, so the known error doesn't cover it.", "The gradients are those of the magnetic state, whose order, uneven filling of the orbitals or slight distortion can give a site a gradient or an asymmetry that the structure's symmetry forbids. Where it makes a site's atoms differ, the largest is given. An NQR line leaves out the hyperfine field of that order, which would split it.", "The remaining notes are on the crystal's structure and ground state.", "In our tests on five chlorides and bromides, the gap in r²SCAN with a U was up to 1.5 eV too narrow. We have tested no fluoride, whose gap may be several eV too narrow.", "r²SCAN+U can choose the wrong magnetic order, or give one to a crystal that really has none."], "values": {"sites": {"K1": {"Vzz_1e21_V_per_m2": 0.1, "asymmetry": 0.0, "isotope": "39K", "quadrupole_coupling_size_MHz": 0.146, "highest_NQR_line_MHz": 0.073}, "K2": {"Vzz_1e21_V_per_m2": 0.39, "asymmetry": 0.0, "isotope": "39K", "quadrupole_coupling_size_MHz": 0.562, "highest_NQR_line_MHz": 0.281}, "Hg": {"Vzz_1e21_V_per_m2": -7.14, "asymmetry": 0.0, "Vzz_axis": "along c", "isotope": "201Hg", "quadrupole_coupling_size_MHz": 66.8, "highest_NQR_line_MHz": 33.4}, "Ni": {"Vzz_1e21_V_per_m2": 0.033, "asymmetry": 0.0, "isotope": "61Ni", "quadrupole_coupling_size_MHz": 0.131, "highest_NQR_line_MHz": 0.066}, "F1": {"Vzz_1e21_V_per_m2": 10.4, "asymmetry": 0.02}, "F2": {"Vzz_1e21_V_per_m2": 10.8, "asymmetry": 0.03}}}, "structure": {"cell": {"a": 5.848, "c": 7.369}, "sites": [["K", "1a", 0, 0, 0], ["K", "2d", "1/3", "2/3", 0.3155], ["Hg", "1b", 0, 0, 0.5], ["Ni", "2d", "1/3", "2/3", 0.8484], ["F", "3e", 0.5, 0, 0], ["F", "6i", 0.175, 0.825, 0.6902]], "relaxed_in": "r²SCAN+U (U = 2.4 eV on Ni)", "starting_structure": "a calculated one from the Alexandria database"}, "ground_state": {"method": "r²SCAN+U", "program": "our DFT code", "energy_above_hull_meV_per_atom": 24, "magnetic_order": "antiferromagnetic"}, "notes_on_the_results": {"notes": ["The gradient at Ni is less sure than the known error says. In our repeats of gradients over 0.3 × 10²¹ V/m² that passed our other checks, our DFT code's and VASP's sizes differed by over a quarter at 17 of 48 sites of Ni, against 4% of the sites of most other elements."]}, "run_times": {"this_property": ["Our DFT code, r²SCAN+U single point with electric field gradients (15 atoms, 240 k-points, spin-polarised): 90 s on 4 vCPUs (Intel Xeon)."]}}